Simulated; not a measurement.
{"formula": "Y6Cu5Au", "space_group": "Cmmm", "property": "Mössbauer parameters", "of": {"nucleus": "197Au"}, "method": {"name": "r²SCAN", "program": "dft", "known_error": "Those of linear gold(I) were 11 to 38% too small, and those of square-planar gold(III) up to 1.9 mm/s off, most of all where the measured one is near zero."}, "notes": ["Spin–orbit coupling is left out, which can move the gradients at and beside Au. In our tests it moved some heavy elements' by next to nothing, and Bi's in Bi₂Se₃ by over half.", "The line was fitted to shifts from −1.47 to +2.45 mm/s, so one outside that range may be further off."], "caution": "Some of these results are doubtful; see the notes after them.", "structure": {"cell": {"a": 4.926, "b": 14.787, "c": 6.984}, "sites": [["Y", "4k", 0, 0, 0.2459], ["Y", "8n", 0, 0.3317, 0.2476], ["Cu", "2b", 0.5, 0, 0], ["Cu", "4i", 0, 0.1646, 0], ["Cu", "4j", 0, 0.1699, 0.5], ["Au", "2c", 0.5, 0, 0.5]], "relaxed_in": "r²SCAN", "starting_structure": "a calculated one from the Alexandria database"}, "values": {"sites": {"Au": {"isomer_shift_mm_per_s": null, "quadrupole_splitting_mm_per_s": 0.11}}}, "ground_state": {"method": "r²SCAN", "program": "dft", "energy_above_hull_meV_per_atom": 23, "magnetic_order": "none"}, "notes_on_the_results": {"notes": ["The parameters are for atoms at rest. Velocities are for the γ ray of 77.3 keV. The splitting has the sign of eQVzz, for the ground level's tabulated quadrupole moment Q of +547 mb (Stone, IAEA, INDC(NDS)-0833, 2021).", "At Au the isomer shift comes out as +6.48 mm/s.", "At Au, a coarser mesh of k-points changes the quadrupole splitting by 0.04 mm/s.", "So its gradient, in 10²¹ V/m², isn't given as a value: Vzz = +0.93 along a and η = 0.91.", "By Löwdin's projections in the DFT code, Au's d orbitals hold 9.56 electrons, and dxy + dx²−y² − (dxz + dyz)/2 − dz² is 0.00, with z along the axis of Vzz. These counts move charge from anions to cations, so they compare only between sites with like neighbours, and to about 0.03 electron. A positive imbalance makes Vzz more positive, but uneven p orbitals, which aren't counted, often outweigh it.", "The isomer shift is against a source in Pt, from the density at the nucleus by a straight line that is fitted to the measured shifts of 12 sites. It misses those by nearly a fifth of their range, so the shift isn't given as a value."]}, "run_times": {"this_property": ["r²SCAN single point with electric field gradients (12 atoms, 756 k-points): 1.7 min on 4 vCPUs (Intel Xeon).", "r²SCAN single point with electric field gradients on a coarser k-mesh as a check (12 atoms, 360 k-points): 94 s on 4 vCPUs (Intel Xeon).", "r²SCAN single point (12 atoms, 360 k-points): 17 s on 16 vCPUs (AMD EPYC).", "Together these used 18 vCPU-minutes."]}}